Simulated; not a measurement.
{"capacitor": "A film of polar (Pca2₁) Hf₀.₅Zr₀.₅O₂ (111), 6 cation planes thick, at the polar bulk's lattice, between Ru(0001) electrodes, with 1/2 O added for each outermost cation at the top face", "model": "It's a periodic stack at 0 K, which starts as one domain with abrupt, coherent interfaces, though the search may move their outermost anions. One slab of the electrode joins the film's top to the next image's bottom, which shorts the capacitor. The cell's area is 45.3 Å², each plane has 4 of the film's cations, and the electrodes are strained onto it. The alloy is one ordered arrangement, with the same composition in every layer, so its gap can differ from a random alloy's. Unless a change is named, the film starts stoichiometric, with each face ending in a whole plane of O, one for each outermost cation. Its polar axis is at about 55° to its normal. Polarisation is counted from the cubic fluorite's, with every O kept between its two planes of cations.", "method": "Plane-wave PAW DFT in VASP 6.6.1 at 520 eV, with 4 irreducible k-points, Gaussian smearing of 0.15 eV and no spin. For each face the learned potential PET-MAD proposed structures, from a basin-hopping search of the registry and the outermost atoms' places, at one orientation of the electrode. Where it found several low ones, they were ranked by three DFT steps each, in a film of 4 cation planes whose middle was held as in the bulk. The whole stack's atoms and its third cell vector were then relaxed in r²SCAN+rVV10, with PET-MAD proposing the steps. Every other method is a single point on that structure. A barrier is the distance from the Fermi level to the film's band edge, extrapolated to its outermost cations along the straight line of the electrostatic potential at its middle's atoms, whose slope is the field. In a polar (001) fluorite that line is fitted with a tail from each face, which falls to 31% a plane, so its field is the one that the middle would have without the faces' distortions. r²SCAN+rVV10's edges are those of a crystal that repeats the film's middle, on a Γ-centred mesh and without spin–orbit coupling. Each other method's edges are those, moved by its difference from r²SCAN+rVV10 in the bulk. r²SCAN+rVV10, PBEsol, LDA and RPBE, whose gaps are too small, are each self-consistent in the whole stack, as is TASK, whose gap is wider. The values with HSE06's edges keep r²SCAN+rVV10's potential and Fermi level in the stack. The polarisation is the Berry phase of the crystal that repeats the middle, and the displacement field adds the electrons' response to the film's field, by PBEsol's optical permittivity. A layer's offset is null where it lacks a fifth or more of the bulk's anions. A contact is a pair within 1.2 times the sum of its covalent radii, and isn't a bond where anions lie between two metals.", "known_errors": "These ideal interfaces miss our marks against measured ones, which are rough, oxidised and full of defects. Our 52 barriers with HSE06's edges are a mean of 0.6 eV (28%) off, counting three that we couldn't calculate as wholly wrong, and their changes between electrodes 0.47 eV (94%), with 71% of signs right. In GaN the Fermi level always came out too near the valence band, by up to 1.2 eV. In our own tests, HSE06 in the whole stack differed from its edges alone by a mean of 0.15 eV, and by up to 0.7 (25%). An electrode twice as thick moved two stacks' barriers by up to 0.07 eV (3%), and Quantum ESPRESSO matched VASP's PBEsol barriers to a mean of 0.01 eV (under 1%). The barriers' changes on switching also miss our mark. Eight are a mean of 0.7 eV (130%) from measured ones, which is worse than guessing no change. SrRuO₃'s screening length on BaTiO₃ is 2.1 and 3.4 times two measured ones. An electrode twice as thick moved two stacks' changes by 0.05 eV (14 and 10%). The four built-in voltages that we checked against measurements were a mean of 1.3 V (about 190%) off, and two had the wrong sign. These energies have no measured values to be checked against. Faces of nearly the same energy can have very different barriers, and the search can miss a lower one. Between HfO₂, Hf₀.₅Zr₀.₅O₂ and ZrO₂ on one electrode, beyond the usual shift between those films, 30% of the barriers differed by over 0.25 eV (14% of their mean), and the worst by 2.5 eV, which can reverse the change on switching. So such a difference may come from the face that was found, and not from the film or electrode.", "numerical_checks": {"polarised_upwards": "The relaxation took 5 DFT points, and left a largest force of 0.015 eV/Å. A single point with spin ended with no moment over 0.05 µB. A finer k-mesh moves PBEsol's barriers by up to 0.006 eV (0.1% of its gap), and the voltage across the film from 0.488 to 0.479 V (by 2%).", "polarised_downwards": "The relaxation took 5 DFT points, and left a largest force of 0.017 eV/Å. A single point with spin ended with no moment over 0.05 µB. A finer k-mesh moves PBEsol's barriers by up to 0.017 eV (0.4% of its gap), and the voltage across the film from 0.219 to 0.216 V (by 1%)."}, "the_film's_bulk": {"lattice": "stress-free", "atoms_in_its_cell": 12, "that_cell's_r²SCAN+rVV10_edges_A": [5.245, 5.035, 5.057], "angles_deg": [90.0, 90.0, 90.0], "gaps_eV": {"r²SCAN+rVV10": 4.59, "PBEsol": 4.03, "LDA": 3.97, "RPBE": 4.14, "TASK": 5.33, "HSE06": 5.75}, "the_polar_phase's_r²SCAN+rVV10_polarisation_across_the_film_uC_per_cm2": 31.9, "its_PBEsol_optical_permittivity": 5.31}, "the_electrodes": {"crystal": "hcp Ru", "face": "Ru(0001)", "r²SCAN+rVV10_bulk_a_b_c_A": [2.699, 2.699, 4.255], "principal_strains_to_fit_the_film_percent": [2.6, -0.1], "atomic_planes": 6, "atoms_in_its_first_plane": {"Ru": 7}}, "on_switching": {"about": "Each polarity has its own lowest interfaces, so these include any change in their bonding or registry, which a real electrode may not follow. The effective screening length is ε₀ times the barrier's change over the displacement field's, and is negative where that bonding outweighs the imperfect screening.", "the_bottom_electrode": {"electron_barrier_with_the_polarisation_pointing_away_less_towards_it_eV": {"r²SCAN+rVV10": -0.17, "PBEsol": -0.15, "LDA": -0.15, "RPBE": -0.15, "TASK": -0.17, "the_methods_agree_in_sign": "yes", "PBEsol_on_a_finer_k-mesh": -0.14}, "r²SCAN+rVV10_effective_screening_length_A": -0.021}, "the_top_electrode": {"electron_barrier_with_the_polarisation_pointing_away_less_towards_it_eV": {"r²SCAN+rVV10": -0.11, "PBEsol": -0.12, "LDA": -0.11, "RPBE": -0.12, "TASK": -0.11, "the_methods_agree_in_sign": "yes", "PBEsol_on_a_finer_k-mesh": -0.13}, "r²SCAN+rVV10_effective_screening_length_A": -0.015}, "built-in_voltage_as_the_top's_electron_barrier_less_the_bottom's_interpolated_to_no_displacement_field_V": {"r²SCAN+rVV10": 0.38, "PBEsol": 0.33, "LDA": 0.33, "RPBE": 0.34, "TASK": 0.44, "the_methods_agree_in_sign": "yes"}, "mean_of_the_two_electron_barriers_upwards_less_downwards_eV": {"r²SCAN+rVV10": -0.03, "PBEsol": -0.02, "LDA": -0.02, "RPBE": -0.02, "TASK": -0.03, "the_methods_agree_in_sign": "too close to tell"}, "energy_polarised_upwards_less_downwards_J_per_m2": {"r²SCAN+rVV10": -0.53, "PBEsol": -0.51, "LDA": -0.52, "RPBE": -0.46, "the_methods_agree_in_sign": "yes", "PBEsol_on_a_finer_k-mesh": -0.49}, "r²SCAN+rVV10_voltage_on_the_top_electrode_that_would_make_both_equally_stable_to_first_order_V": 0.78}, "what_the_change_does": {"about": "These are against the same capacitor with no change. The changed face was searched afresh, so they include any change in its reconstruction or registry, which can outweigh a small change's own effect. The O comes from O₂ at 0 K, with no zero-point energy or correction of the molecule's binding.", "without_the_change": "It stays polar, with 109% of the bulk's polarisation across its middle.", "polarised_upwards": {"outcome": "It stays polar, with 122% of the bulk's polarisation across its middle.", "shift_of_the_top's_electron_barrier_eV": {"r²SCAN+rVV10": 0.42, "PBEsol": 0.37, "LDA": 0.37, "RPBE": 0.38, "TASK": 0.48, "the_methods_agree_in_sign": "yes"}, "energy_of_the_change_eV_for_each_atom_added": {"r²SCAN+rVV10": -3.28, "PBEsol": -3.03, "LDA": -3.44, "RPBE": -2.56, "the_methods_agree_in_sign": "yes", "PBEsol_on_a_finer_k-mesh": -3.01}}, "polarised_downwards": {"outcome": "It stays polar, with 90% of the bulk's polarisation across its middle.", "shift_of_the_top's_electron_barrier_eV": {"r²SCAN+rVV10": 0.51, "PBEsol": 0.44, "LDA": 0.44, "RPBE": 0.45, "TASK": 0.59, "the_methods_agree_in_sign": "yes"}, "energy_of_the_change_eV_for_each_atom_added": {"r²SCAN+rVV10": -2.53, "PBEsol": -2.32, "LDA": -2.71, "RPBE": -1.9, "the_methods_agree_in_sign": "yes", "PBEsol_on_a_finer_k-mesh": -2.32}}}, "polarised_upwards": {"outcome": "It stays polar, with 122% of the bulk's polarisation across its middle.", "between_the_outermost_cation_planes_A": 14.74, "barriers_at_the_bottom_and_top_eV": {"HSE06's edges on r²SCAN+rVV10's line-up": {"for_electrons": [2.32, 2.87], "for_holes": [3.44, 2.9]}, "r²SCAN+rVV10": {"for_electrons": [1.9, 2.44], "for_holes": [2.7, 2.16]}, "PBEsol": {"for_electrons": [1.62, 2.11], "for_holes": [2.41, 1.92]}, "LDA": {"for_electrons": [1.57, 2.06], "for_holes": [2.41, 1.93]}, "RPBE": {"for_electrons": [1.69, 2.19], "for_holes": [2.45, 1.96]}, "TASK": {"for_electrons": [2.27, 2.88], "for_holes": [3.07, 2.46]}, "PBEsol_on_a_finer_k-mesh": {"for_electrons": [1.63, 2.1], "for_holes": [2.41, 1.93]}}, "upward_field_in_the_film_MV_per_cm": {"r²SCAN+rVV10": 3.7, "PBEsol": 3.3, "LDA": 3.3, "RPBE": 3.4, "TASK": 4.1}, "r²SCAN+rVV10_in_the_middle": {"upward_polarisation_of_its_structure_at_no_field_uC_per_cm2": 38.8, "upward_displacement_field_uC_per_cm2": 40.6, "strain_across_the_film_percent": -0.1}, "r²SCAN+rVV10_cation_planes_from_the_bottom": {"height_A": [0.0, 2.96, 5.91, 8.86, 11.8, 14.74], "cations'_offset_above_their_layer's_anions_A": [0.18, 0.2, 0.2, 0.2, 0.2, 0.2], "that_offset_in_the_bulk_A": [0.17, 0.17, 0.17, 0.17, 0.17, 0.17], "states_at_the_Fermi_level_per_eV_and_cation": [0.079, 0.0046, 0.00021, 6.2e-05, 0.0012, 0.032], "nearest_phase_of_each_layer": ["polar upwards", "polar upwards", "polar upwards", "polar upwards", "polar upwards", "polar upwards, but distorted"], "cations'_mean_Bader_charge_e": [2.58, 2.67, 2.67, 2.67, 2.67, 2.62]}, "r²SCAN+rVV10_interfaces": {"bottom": {"outermost_cations_to_the_electrode's_first_plane_A": 2.9, "that_plane's_buckling_A": 0.16, "outermost_non-metals'_heights_beyond_those_cations_A": {"O": [0.75, 0.8, 0.85, 1.0]}, "contacts_from_the_film_to_the_electrode": [{"pair": "O–Ru", "per_nm2": 11.0, "shortest_and_mean_A": [1.98, 2.17]}, {"pair": "Zr–Ru", "per_nm2": 17.7, "shortest_and_mean_A": [2.97, 3.46]}, {"pair": "Hf–Ru", "per_nm2": 15.5, "shortest_and_mean_A": [3.01, 3.43]}], "Bader_charge_of_the_electrode's_nearer_half_e_per_nm2": 1.46, "outermost_non-metals'_mean_Bader_charges_e": {"O": -1.24}, "search": "Of 192 structures relaxed on PET-MAD, no other was distinct and low enough to try in DFT."}, "top": {"outermost_cations_to_the_electrode's_first_plane_A": 3.05, "that_plane's_buckling_A": 0.16, "outermost_non-metals'_heights_beyond_those_cations_A": {"O": [-0.46, 0.82, 0.94, 0.97, 1.17, 1.52]}, "contacts_from_the_film_to_the_electrode": [{"pair": "O–Ru", "per_nm2": 15.5, "shortest_and_mean_A": [1.94, 2.14]}, {"pair": "Hf–Ru", "per_nm2": 15.5, "shortest_and_mean_A": [3.01, 3.54]}, {"pair": "Zr–Ru", "per_nm2": 13.3, "shortest_and_mean_A": [3.27, 3.47]}], "Bader_charge_of_the_electrode's_nearer_half_e_per_nm2": 2.97, "outermost_non-metals'_mean_Bader_charges_e": {"O": -1.22}, "search": "PET-MAD relaxed 192 structures, and DFT tried 4. In J/m² over the chosen one they had 0.13, 0.00, 0.16, 0.27 in r²SCAN+rVV10, roughly, and -0.00, 0.00, 0.03, 0.10 on PET-MAD."}}, "r²SCAN+rVV10_structure": {"formula": "O50Hf12Zr12Ru42", "cell_A": [[-3.486, 6.227, 0.0], [-7.27, 0.0, 0.0], [-2.0, 2.455, 31.097]], "only_these_atoms_are_printed": "those from 0.7 Å inside the outermost cations' planes to 3.7 Å outside", "atoms_x_y_z_A": "Ru -7.84 4.70 -2.96; Ru -5.80 2.95 -2.96; Ru -3.79 1.15 -2.93; Ru -6.31 0.37 -2.91; Ru -1.17 2.00 -2.89; Ru -3.26 3.83 -2.85; Ru -5.32 5.59 -2.81; O -7.82 4.45 -1.00; O -1.07 1.62 -0.85; O -5.64 1.06 -0.80; O -3.29 4.18 -0.75; O -5.46 5.34 -0.46; Hf -3.53 6.19 -0.11; Zr -5.19 3.18 -0.06; Zr -7.34 6.20 -0.02; Hf -8.95 3.23 0.19; O -3.51 2.00 0.51; O -5.05 5.46 14.13; O -8.61 3.54 14.28; Hf -6.72 4.28 14.63; Zr -3.14 4.37 14.64; Zr -0.98 1.34 14.74; Hf -4.84 1.46 14.95; O -6.73 0.04 15.56; O -2.75 1.55 15.68; O -4.68 3.49 15.71; O -6.94 2.56 15.91; O -7.62 5.34 16.26; Ru -3.59 6.04 17.70; Ru -2.28 1.59 17.73; Ru -4.32 3.38 17.75; Ru -8.83 4.29 17.81; Ru -4.82 0.63 17.84; Ru -6.88 2.47 17.85; Ru -6.33 5.14 17.86"}}, "polarised_downwards": {"outcome": "It stays polar, with 90% of the bulk's polarisation across its middle.", "between_the_outermost_cation_planes_A": 14.73, "barriers_at_the_bottom_and_top_eV": {"HSE06's edges on r²SCAN+rVV10's line-up": {"for_electrons": [2.49, 2.75], "for_holes": [3.25, 2.98]}, "r²SCAN+rVV10": {"for_electrons": [2.06, 2.33], "for_holes": [2.51, 2.25]}, "PBEsol": {"for_electrons": [1.78, 2.0], "for_holes": [2.23, 2.01]}, "LDA": {"for_electrons": [1.72, 1.94], "for_holes": [2.24, 2.01]}, "RPBE": {"for_electrons": [1.84, 2.07], "for_holes": [2.28, 2.05]}, "TASK": {"for_electrons": [2.44, 2.77], "for_holes": [2.87, 2.54]}, "PBEsol_on_a_finer_k-mesh": {"for_electrons": [1.76, 1.98], "for_holes": [2.25, 2.03]}}, "upward_field_in_the_film_MV_per_cm": {"r²SCAN+rVV10": 1.8, "PBEsol": 1.5, "LDA": 1.5, "RPBE": 1.6, "TASK": 2.2}, "r²SCAN+rVV10_in_the_middle": {"upward_polarisation_of_its_structure_at_no_field_uC_per_cm2": -28.8, "upward_displacement_field_uC_per_cm2": -27.9, "strain_across_the_film_percent": 0.0}, "r²SCAN+rVV10_cation_planes_from_the_bottom": {"height_A": [0.0, 2.93, 5.88, 8.84, 11.79, 14.73], "cations'_offset_above_their_layer's_anions_A": [-0.2, -0.16, -0.16, -0.16, -0.15, -0.17], "that_offset_in_the_bulk_A": [-0.17, -0.17, -0.17, -0.17, -0.17, -0.17], "states_at_the_Fermi_level_per_eV_and_cation": [0.12, 0.0056, 0.0003, 7e-05, 0.00095, 0.019], "nearest_phase_of_each_layer": ["polar downwards, but distorted", "polar downwards", "polar downwards", "polar downwards", "polar downwards", "polar downwards"], "cations'_mean_Bader_charge_e": [2.53, 2.67, 2.67, 2.67, 2.68, 2.64]}, "r²SCAN+rVV10_interfaces": {"bottom": {"outermost_cations_to_the_electrode's_first_plane_A": 2.83, "that_plane's_buckling_A": 0.16, "outermost_non-metals'_heights_beyond_those_cations_A": {"O": [-0.24, 0.67, 0.76, 0.81]}, "contacts_from_the_film_to_the_electrode": [{"pair": "O–Ru", "per_nm2": 6.6, "shortest_and_mean_A": [2.04, 2.09]}, {"pair": "Zr–Ru", "per_nm2": 17.7, "shortest_and_mean_A": [2.97, 3.42]}, {"pair": "Hf–Ru", "per_nm2": 13.3, "shortest_and_mean_A": [3.02, 3.32]}], "Bader_charge_of_the_electrode's_nearer_half_e_per_nm2": -0.62, "outermost_non-metals'_mean_Bader_charges_e": {"O": -1.27}, "search": "PET-MAD relaxed 192 structures, and DFT tried 4. In J/m² over the chosen one they had 0.00, 0.05, 0.06, 0.30 in r²SCAN+rVV10, roughly, and 0.00, 0.02, 0.09, 0.31 on PET-MAD."}, "top": {"outermost_cations_to_the_electrode's_first_plane_A": 3.19, "that_plane's_buckling_A": 0.25, "outermost_non-metals'_heights_beyond_those_cations_A": {"O": [0.35, 0.81, 1.07, 1.4, 1.79, 2.08]}, "contacts_from_the_film_to_the_electrode": [{"pair": "O–Ru", "per_nm2": 22.1, "shortest_and_mean_A": [1.99, 2.15]}, {"pair": "Hf–Ru", "per_nm2": 11.0, "shortest_and_mean_A": [3.14, 3.48]}, {"pair": "Zr–Ru", "per_nm2": 13.3, "shortest_and_mean_A": [3.42, 3.65]}], "Bader_charge_of_the_electrode's_nearer_half_e_per_nm2": 5.01, "outermost_non-metals'_mean_Bader_charges_e": {"O": -1.17}, "search": "PET-MAD relaxed 192 structures, and DFT tried 4. In J/m² over the chosen one they had 0.00, 0.08, 0.12, 0.15 in r²SCAN+rVV10, roughly, and 0.00, 0.02, 0.05, 0.10 on PET-MAD."}}, "r²SCAN+rVV10_structure": {"formula": "O50Hf12Zr12Ru42", "cell_A": [[-3.486, 6.227, 0.0], [-7.27, 0.0, 0.0], [2.254, -1.884, 31.187]], "only_these_atoms_are_printed": "those from 0.7 Å inside the outermost cations' planes to 3.7 Å outside", "atoms_x_y_z_A": "Ru -8.11 2.15 -2.89; Ru -6.02 0.39 -2.87; Ru -2.82 3.89 -2.85; Ru -5.44 2.99 -2.83; Ru -3.38 1.28 -2.82; Ru -7.56 4.83 -2.78; Ru -4.76 5.80 -2.73; O -5.66 2.80 -0.81; O -7.74 4.52 -0.76; O -4.18 6.05 -0.67; Hf -5.82 4.82 -0.08; Zr -9.64 4.89 -0.07; Zr -7.47 1.91 0.00; Hf -3.99 1.92 0.15; O -2.08 2.66 0.24; O -5.68 0.68 0.55; O -7.35 4.18 14.12; Zr -5.56 3.03 14.65; Hf -1.78 2.99 14.66; Zr -6.86 6.17 14.76; Hf -7.18 0.01 14.87; O -5.16 0.90 14.88; O -5.06 5.01 15.08; O -7.33 2.00 15.54; O -9.77 4.63 15.81; O -2.67 1.67 16.13; O -7.22 5.00 16.53; O -5.19 2.93 16.82; Ru -6.43 1.69 17.81; Ru -3.02 5.34 17.85; Ru -3.52 2.60 17.87; Ru -5.74 4.54 17.93; Ru -1.65 0.92 17.93; Ru -8.34 3.62 18.00; Ru -7.73 6.18 18.06"}}, "run_times": ["r²SCAN+rVV10 relaxation of the film's bulk crystal in VASP (12 atoms): 830 s on 32 vCPUs (AMD EPYC).", "r²SCAN+rVV10, PBEsol, LDA, RPBE, TASK band edges of the film's bulk crystal in VASP (12 atoms): 117 s on 32 vCPUs (AMD EPYC).", "HSE06 band edges of the film's bulk crystal in VASP (12 atoms): 3,415 s on 32 vCPUs (AMD EPYC).", "r²SCAN+rVV10 Berry phases and PBEsol optical permittivity of the film's bulk crystal in VASP (12 atoms): 938 s on 32 vCPUs (AMD EPYC).", "r²SCAN+rVV10 relaxation of an electrode's bulk crystal in VASP (2 atoms): 217 s on 16 vCPUs (AMD EPYC).", "r²SCAN+rVV10 relaxation and single points of a molecule in VASP (2 atoms): 313 s on 16 vCPUs (AMD EPYC).", "search for an interface's structure with the learned potential PET-MAD, 4 runs (78 to 80 atoms): 348 to 574 s each on 32 vCPUs (AMD EPYC).", "first relaxation of a capacitor with the learned potential PET-MAD, 15 runs (90 to 116 atoms): 14 to 27 s each on 8 vCPUs (AMD EPYC, Intel Xeon).", "r²SCAN+rVV10 relaxation of a capacitor in VASP, with steps from PET-MAD, 15 runs (90 to 116 atoms): 1,007 to 2,746 s each on 32 vCPUs (AMD EPYC, Intel Xeon).", "r²SCAN+rVV10 single point of a capacitor in VASP, with Bader charges by critic2, 3 runs (114 to 116 atoms): 701 to 934 s each on 32 vCPUs (Intel Xeon).", "PBEsol, LDA, RPBE single points of a capacitor in VASP, 3 runs (114 to 116 atoms): 815 to 1,484 s each on 32 vCPUs (AMD EPYC, Intel Xeon).", "PBEsol single point of a capacitor in VASP, 3 runs (114 to 116 atoms): 953 to 1,480 s each on 32 vCPUs (AMD EPYC).", "r²SCAN+rVV10 single point of a capacitor with spin in VASP, 3 runs (114 to 116 atoms): 1,820 to 2,943 s each on 32 vCPUs (AMD EPYC, Intel Xeon).", "TASK single point of a capacitor in VASP, 3 runs (114 to 116 atoms): 727 to 1,588 s each on 32 vCPUs (AMD EPYC, Intel Xeon).", "r²SCAN+rVV10 band edges and Berry phase of a crystal that repeats the film's middle in VASP, 3 runs (12 atoms): 73 to 136 s each on 32 vCPUs (AMD EPYC, Intel Xeon)."]}